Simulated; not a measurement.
{"formula": "Ni12IrCu3", "space_group": "P4/mmm", "property": "plasma frequency and Fermi velocity", "method": {"name": "r²SCAN", "program": "The DFT code and BoltzTraP2 26.3.1", "known_error": "In our tests on 28 metals, its plasma frequencies missed the measured ones by 13% in the median and were mostly too high, most of all in the magnets Fe and FeSn, at 1.7 and 2.6 times the measured."}, "notes": ["BoltzTraP2 interpolated the bands from 1890 irreducible k-points. The sums over the Fermi surface are at 300 K, without spin–orbit coupling. The plasma frequency is Drude's, unscreened. All electrons are taken to have one mean free path λ, which isn't calculated. Correlations that make electrons heavier are left out.", "These are the figures of the magnetic order that is given, and can change much with that order.", "The remaining notes are on the crystal's structure and ground state.", "The magnetic orders were compared without spin–orbit coupling, which is strong on Ir, and can change which is lowest.", "r²SCAN can give a metal moments that are too large, or that the real one lacks, and can choose the wrong order."], "values": {"plasma_frequency_eV": 4.37, "rms_fermi_velocity_1e5_m_per_s": 3.16, "resistivity_times_mean_free_path_1e-16_ohm_m2": 10.8, "lowest_plasma_frequency_eV": 3.83, "highest_plasma_frequency_eV": 4.61, "resistivity_times_mean_free_path_along_best_axis_1e-16_ohm_m2": 9.19, "resistivity_times_mean_free_path_along_worst_axis_1e-16_ohm_m2": 16.8, "spin_polarisation_of_current_percent": 43}, "structure": {"cell": {"a": 3.533, "c": 14.015}, "sites": [["Ni", "1a", 0, 0, 0], ["Ni", "1b", 0, 0, 0.5], ["Ni", "2g", 0, 0, 0.2532], ["Ni", "4i", 0, 0.5, 0.1293], ["Ni", "4i", 0, 0.5, 0.3769], ["Ir", "1c", 0.5, 0.5, 0], ["Cu", "1d", 0.5, 0.5, 0.5], ["Cu", "2h", 0.5, 0.5, 0.2545]], "relaxed_in": "r²SCAN", "starting_structure": "a calculated one from the Alexandria database"}, "ground_state": {"method": "r²SCAN", "program": "dft", "energy_above_hull_meV_per_atom": 42, "magnetic_order": "ferromagnetic"}, "notes_on_the_results": {"notes": ["The plasma frequency is 4.61 eV in the ab plane and 3.83 along c, with a root mean square of 4.37.", "The resistivity times λ is 9.19 × 10⁻¹⁶ Ω m² in the ab plane and 16.8 along c, with a harmonic mean of 10.8.", "The mean plasma frequency is 3.70 eV for the majority spin and 2.33 eV for the minority spin, which add in squares. In these sums the two spins have 0.13 and 0.67 states per eV and atom, with root-mean-square velocities of 6.51 and 1.84 × 10⁵ m/s. With one relaxation time, the current's spin polarisation is 43%, in favour of the majority spin."]}, "run_times": {"this_property": ["r²SCAN single point with band energies, 24 runs (16 atoms, 1,176 k-points, spin-polarised): from 27 s (bands at 57 k-points) to 2.4 min (bands at 160 k-points) on 16 vCPUs, summing to 33 min.", "BoltzTraP2, band interpolation and Boltzmann transport, 5 runs (16 atoms, 35 bands): from 20 s (308 irreducible k-points) to 44 s (1,890 irreducible k-points) on 4 vCPUs (AMD EPYC), summing to 2.3 min.", "Together these used 8.8 vCPU-hours."]}}